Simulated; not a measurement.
{"series": "Se atoms through sheets with a six-atom hole (one ring) whose 6 rim atoms each carry one H", "what_changes": "the sheet", "about": "These values are gathered from the members' own records, and the series may have further members that aren't given here. A pair of members is compared in the methods that have both. The methods disagree on it if two put it in opposite orders, each by more than any stated margin, and it's otherwise too close to tell if one is within that margin. Signs are counted likewise. A percentage is null where the mean size is within the margin. Agreement between methods doesn't show that they're right.", "quantities": [{"quantity": "the atom's binding energy in the deepest minimum that was found at the opening with the sheet's atoms in their places, from the free atom (positive where it binds), in eV", "methods_and_checks": ["Plane-wave PAW DFT in VASP 6.6.1, on a neutral, free-standing sheet. r²SCAN+rVV10 (in TaS₂ and NbS₂, rev-vdW-DF2) relaxed the minima and paths, which the learned potential PET-MAD-S 1.6 proposed, and the other functionals are single points at its structures. Energies are static, with no zero-point terms. This kind missed its only measured barrier: r²SCAN+rVV10 gives 4.2 eV for H through flat graphene, four times the 1.0 eV that one lab infers for it (Sun et al., arXiv:1912.09220), perhaps of another process. H's binding to graphene is within 3% of a value inferred from its lifetime on graphite, and Si's bond in graphene's vacancy within 4% of its imaged length. Six of seven observed sites or moments are right. The exception is H on h-BN, which is seen on B in a thin film, and here rests unbonded. Nothing is checked for the chalcogenides, or for a barrier at a defect. The search can miss a lower path or minimum. Two random cases that were searched again, harder and from another seed, gave the same within 1 meV, which is too few to say how often. The cell's size is still untested for atoms. The other functionals are at the main one's lattice constant, so part of their spread is strain. In graphene and h-BN, RPBE gains about 0.8 eV for each Å by which the sheet's bonds lengthen in all, which can be most of a low barrier, and rev-vdW-DF2 a third of that. "], "members": [{"member": "graphene", "r²SCAN+rVV10": 0.95, "HSE06+D3(BJ)": 0.9, "rev-vdW-DF2": 1.18, "RPBE+D3(0)": 0.94}, {"member": "monolayer h-BN", "note": "In r²SCAN+rVV10 a minimum with an atom of the sheet out of its place lies 1.83 eV deeper.", "r²SCAN+rVV10": 0.68, "HSE06+D3(BJ)": 0.7, "rev-vdW-DF2": 0.89, "RPBE+D3(0)": 0.65}], "agreement": {"margin": 0.1, "all methods": {"on_each_member's_sign": {"agree": 2, "disagree": 0}, "on_each_pair's_order": {"agree": 1, "disagree": 0}}, "HSE06+D3(BJ) against r²SCAN+rVV10": {"on_each_member's_sign": {"agree": 2, "disagree": 0}, "on_each_pair's_order": {"agree": 1, "disagree": 0}, "mean_difference": -0.015, "mean_absolute_difference_as_percent_of_the_mean_size": 4.3, "mean_absolute_difference_in_changes_between_members_as_percent_of_their_mean_size": 25.9}, "rev-vdW-DF2 against r²SCAN+rVV10": {"on_each_member's_sign": {"agree": 2, "disagree": 0}, "on_each_pair's_order": {"agree": 1, "disagree": 0}, "mean_difference": 0.22, "mean_absolute_difference_as_percent_of_the_mean_size": 27.0, "mean_absolute_difference_in_changes_between_members_as_percent_of_their_mean_size": 7.4}, "RPBE+D3(0) against r²SCAN+rVV10": {"on_each_member's_sign": {"agree": 2, "disagree": 0}, "on_each_pair's_order": {"agree": 1, "disagree": 0}, "mean_difference": -0.02, "mean_absolute_difference_as_percent_of_the_mean_size": 2.5, "mean_absolute_difference_in_changes_between_members_as_percent_of_their_mean_size": 7.4}}}]}